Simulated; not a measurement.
{"formula": "Sn2(OH)2Cl6·5H2O", "space_group": "C2/c", "property": "Bader charges", "method": {"name": "r²SCAN+rVV10, with Bader's analysis of the density", "program": "our DFT code", "known_error": "In our tests on over 100 crystals, our DFT code's and VASP's mean charges of an element differed by 0.01 e in the median, and by about 0.3 e at most, in perchlorates, where our DFT code's match a calculation with all the electrons."}, "notes": ["Sites are numbered by element in the order of the structure's list, and are given only where an element's atoms differ by 0.05 e or more.", "A Bader charge is not an oxidation state: in a salt it's usually smaller, and in an alloy it also counts how the atoms share the space.", "Our own script averages the atoms' charges, and gives any maximum of the density on a bond between two like atoms of a non-metal or metalloid to those atoms.", "The values leave out spin–orbit coupling.", "The remaining notes are on the crystal's structure and ground state.", "In a crystal of molecules, the gap in r²SCAN+rVV10 was typically 35 to 45% narrower than by G₀W₀ in our tests."], "values": {"mean_charges_e": {"Sn": 2.38, "O": -1.26, "H": 0.64, "Cl": -0.61}, "charges_of_unlike_sites_e": {"O1": -1.2, "O2": -1.27, "O3": -1.24, "O4": -1.29, "H1": 0.67, "H2": 0.63, "H3": 0.62, "H4": 0.65, "H5": 0.62, "H6": 0.66}, "mean_basin_volumes_Å3": {"Sn": 11.3, "O": 16.5, "H": 2.0, "Cl": 33.3}}, "structure": {"cell": {"a": 12.204, "b": 7.137, "c": 16.81, "beta": 94.28}, "sites": [["Sn", "8f", 0.218, 0.1419, 0.0827], ["O", "4e", 0, 0.912, 0.25], ["O", "8f", 0.0533, 0.1895, 0.0347], ["O", "8f", 0.1008, 0.1044, 0.3742], ["O", "8f", 0.2469, 0.0958, 0.9637], ["H", "8f", 0.0098, 0.1691, 0.4309], ["H", "8f", 0.0377, 0.2862, 0.9947], ["H", "8f", 0.0504, 0.1697, 0.7245], ["H", "8f", 0.0679, 0.0361, 0.3271], ["H", "8f", 0.138, 0.2117, 0.3534], ["H", "8f", 0.1951, 0.016, 0.9303], ["Cl", "8f", 0.0905, 0.4285, 0.8799], ["Cl", "8f", 0.1598, 0.1731, 0.6035], ["Cl", "8f", 0.1778, 0.2818, 0.2048]], "relaxed_in": "r²SCAN+rVV10", "starting_structure": "a calculated one from the Materials Project"}, "ground_state": {"method": "r²SCAN+rVV10", "program": "our DFT code", "energy_above_hull_meV_per_atom": 6, "magnetic_order": "none"}, "run_times": {"this_property": ["Our DFT code, r²SCAN+rVV10 single point with Bader charges (54 atoms, 54 k-points): 19 s on 16 vCPUs (AMD EPYC)."]}}